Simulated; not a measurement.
{"formula": "BaTbMn2O6", "space_group": "Cmmm", "property": "magnetic moments under pressure", "method": {"name": "r²SCAN+U (U = 1.7 eV on Mn), from cells of slightly less and more volume with the shape and atoms relaxed, at 0 K", "program": "our DFT code", "known_error": "In our tests of r²SCAN on three strongly magnetic metals, the net moment's fall with pressure was within 12% of the measured one in two of them, but three times too small in YFe₂, and in 29 crystals whose d ln m/d ln V was 1 or more, another meta-GGA found no magnetic order in half, and typically differed by a factor of two in the rest; none of those tests used our PAW files with 4f in the core."}, "notes": ["The remaining notes are on the crystal's structure and ground state.", "Tb is calculated as trivalent, with its 4f electrons held in the core, so their moment and levels are left out. Its PAW file is pslibrary's, regenerated with an added f projector that was set by agreement with VASP.", "r²SCAN+U can choose the wrong magnetic order, or give one to a crystal that really has none."], "caution": "Some of these results are doubtful; see the notes after them.", "values": {"log_moment_slope_with_log_volume": 0.5, "hydrostatic_bulk_modulus_GPa": 176}, "structure": {"cell": {"a": 7.707, "b": 7.829, "c": 7.676}, "sites": [["Ba", "4i", 0, 0.2467, 0], ["Tb", "4j", 0, 0.2368, 0.5], ["Mn", "8o", 0.2507, 0, 0.2581], ["O", "4g", 0.2703, 0, 0], ["O", "4h", 0.1947, 0, 0.5], ["O", "4k", 0, 0, 0.2402], ["O", "4l", 0, 0.5, 0.3099], ["O", "8m", 0.25, 0.25, 0.2843]], "relaxed_in": "r²SCAN+U (U = 1.7 eV on Mn)", "starting_structure": "a calculated one from the Materials Project"}, "ground_state": {"method": "r²SCAN+U", "program": "our DFT code", "energy_above_hull_meV_per_atom": 50, "magnetic_order_without_4f_moments": "ferromagnetic"}, "notes_on_the_results": {"notes": ["With 2% less and more volume (steps of 0.02 in ln V), and the shape and atoms relaxed, in the same magnetic order, the pressure changes by +3.70 and −3.35 GPa, which is a bulk modulus of 176 GPa. Each 1% of volume changes a by 0.33%, b by 0.31% and c by 0.37%.", "The integral of the spin density's size, which is 0.79 μB per atom, changes by −0.96% when squeezed and by +1.04% when stretched, so d ln m/d ln V is 0.50. The net moment doesn't change.", "Its elastic constants didn't settle whether the structure is mechanically stable, and these results are for it with its symmetry kept.", "The remaining notes are on the crystal's structure and ground state.", "The crystal comes out as a metal with its U, which suits insulators: a U favours moments, and an order of charges or orbitals that would open a gap can be missed."]}, "run_times": {"this_property": ["Our DFT code, r²SCAN+U relaxation in a fixed cell, 8 runs (20 atoms, 392 k-points, spin-polarised): from 49 s (3 steps) to 94 s (5 steps) on 16 vCPUs, summing to 8.7 min."]}}